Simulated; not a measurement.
{"formula": "CaPtZn2", "space_group": "Cmcm", "property": "relaxed structure and formation energy", "method": {"name": "r²SCAN", "program": "our DFT code", "known_error": "On alloys and other crystals with few anions or none in our tests, it missed measured formation enthalpies by 0.05 eV per atom and volumes by 1.5% on average. Its competing phases and elements may have used any of our builds. Put on one zero, their energies agreed within 0.13 meV per atom in nine of ten, but about one magnetic run in fifty ended in another state."}, "notes": ["The values with spin–orbit coupling rest on a further run, with no atom moved. All the others leave it out. In our tests on six compounds, our DFT code and VASP differed by 0.01 eV per atom on average in the coupling's effect on the formation energy.", "The hull is built from a list of measured and predicted phases of these elements, in the same method. Most of those were relaxed by a learned potential and then loosely by DFT, which in a few left the potential's cell as it was.", "In our tests the cohesive energies of 22 transition metals missed by 0.4 eV per atom on average, and a compound carries its elements' errors in proportion.", "The states at the Fermi level are averaged over about 0.1 eV.", "The formation energy is relative to fcc Ca, fcc Pt and hcp Zn."], "caution": "Some of these results are doubtful; see the notes after them.", "values": {"formation_energy_eV_per_atom": -0.656, "energy_above_hull_meV_per_atom": 26, "cohesive_energy_eV_per_atom": 3.33, "band_gap_eV": 0.0, "states_at_fermi_level_per_eV_per_atom": 0.5, "unenhanced_sommerfeld_coefficient_mJ_per_K2_per_mol_of_atoms": 1.17, "density_g_per_cm3": 8.05, "volume_Å3_per_atom": 18.86, "magnetic_order": "none", "formation_energy_with_spin_orbit_eV_per_atom": -0.637, "band_gap_with_spin_orbit_eV": 0.0, "states_at_fermi_level_with_spin_orbit_per_eV_per_atom": 0.46, "dimensions_of_bonding": 3, "is_polar": false, "nearest_neighbours_Å": {"Pt–Zn": 2.61, "Ca–Pt": 2.89}, "neighbours": {"Ca": "3 Pt (1 at 2.89 and 2 at 3.02 Å) and 10 Zn (4 at 3.13, 2 at 3.17 and 4 at 3.32 Å)", "Pt": "6 Zn (2 at 2.61 and 4 at 2.62 Å) and 3 Ca (1 at 2.89 and 2 at 3.02 Å)", "Zn": "3 Pt (1 at 2.61 and 2 at 2.62 Å), 4 Zn (1 at 2.69, 1 at 2.99 and 2 at 3.15 Å) and 5 Ca (2 at 3.13, 1 at 3.17 and 2 at 3.32 Å)"}, "shortest_distances_of_other_pairs_Å": {"Ca–Ca": 3.81}, "lowest_mixture_of_other_formulas": [{"formula": "CaPtZn", "space_group": "Pnma", "share_of_atoms": 0.648, "formation_energy_eV_per_atom": -0.862, "structure_is_by_analogy": true}, {"formula": "Ca4Zn51", "space_group": "R-3", "share_of_atoms": 0.233, "formation_energy_eV_per_atom": -0.196, "structure_is_from": "the Materials Project"}, {"formula": "CaPt2Zn4", "space_group": "P4_2/mnm", "share_of_atoms": 0.119, "formation_energy_eV_per_atom": -0.65, "structure_is_from": "Alexandria"}], "energy_above_that_mixture_meV_per_atom": 26}, "structure": {"cell": {"a": 4.259, "b": 10.055, "c": 7.047}, "sites": [["Ca", "4c", 0, 0.0723, 0.25], ["Pt", "4c", 0, 0.7853, 0.25], ["Zn", "8f", 0, 0.3574, 0.0594]], "relaxed_in": "r²SCAN", "before_relaxation": {"source": "a guess, made by putting other elements into a structure that a learned potential had relaxed, and scaling its cell", "space_group": "Cmcm", "cell": {"a": 3.966, "b": 11.018, "c": 7.3}, "sites": [["Ca", "4c", 0, 0.0493, 0.25], ["Pt", "4c", 0, 0.773, 0.25], ["Zn", "8f", 0, 0.3179, 0.0625]]}}, "notes_on_the_results": {"notes": ["DFT reaches this structure both by itself and after a learned potential has taken the relaxation's first steps. No distortion of lower symmetry was looked for, except any that an order of spins or orbitals brings, so the crystal may be unstable against one.", "Another structure of this formula, one from OQMD in space group Pnma, lies 24 meV per atom below the crystal. That structure has a formation energy of −0.679 eV per atom and 19.0 Å³ per atom, and is listed with 16 atoms in its primitive cell. On its own mesh of k-points, that structure's gap is zero in r²SCAN.", "No lower state came from starting with parallel spins."]}, "run_times": {"relaxation_and_ground_state": ["The learned potential PET-MAD, first guess at the structure, which DFT may not use (8 atoms): 12 s on 4 vCPUs (Intel Xeon).", "Our DFT code, r²SCAN single point, 6 runs (8 atoms): from 10 s (240 k-points, light settings) to 34 s (240 k-points, spin-polarised, light settings) on 4 vCPUs (Intel Xeon), summing to 2.0 min.", "Our DFT code, r²SCAN relaxation, 2 runs (8 atoms): 8 s (600 k-points, 4 steps) and 10 s (240 k-points, 6 steps) on 16 vCPUs (AMD EPYC).", "Our DFT code, r²SCAN relaxation, 2 runs (8 atoms): 15 s (96 k-points, 7 steps) and 19 s (120 k-points, 3 steps) on 4 vCPUs.", "Our DFT code, r²SCAN single point with band energies (8 atoms, 288 k-points, bands at 261 k-points): 14 s on 16 vCPUs (Intel Xeon).", "Our DFT code, r²SCAN single point with density of states (8 atoms, 108 k-points, 864-point k-mesh for the density of states): 29 s on 4 vCPUs (Intel Xeon).", "Our DFT code, r²SCAN+SOC single point with density of states (8 atoms, 108 k-points, 864-point k-mesh for the density of states): 27 s on 16 vCPUs (Intel Xeon).", "Together these used 29 vCPU-minutes."]}}